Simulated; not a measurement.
{"formula": "NbV2Ga3", "space_group": "Cmmm", "property": "Bader charges", "method": {"name": "r²SCAN, with Bader's analysis of the density", "program": "our DFT code", "known_error": "In our tests on over 100 crystals, our DFT code's and VASP's mean charges of an element differed by 0.01 e in the median, and by about 0.3 e at most, in perchlorates, where our DFT code's match a calculation with all the electrons."}, "notes": ["A Bader charge is not an oxidation state: in a salt it's usually smaller, and in an alloy it also counts how the atoms share the space.", "Our own script averages the atoms' charges, and gives any maximum of the density on a bond between two like atoms of a non-metal or metalloid to those atoms.", "Electrons between the atoms, as in an electride, count as an atom's unless the density has a maximum there."], "caution": "The crystal's structure or ground state is in some doubt; see the notes after the results.", "values": {"mean_charges_e": {"Nb": 0.56, "V": 0.64, "Ga": -0.61}, "mean_basin_volumes_Å3": {"Nb": 16.1, "V": 11.9, "Ga": 16.5}}, "structure": {"cell": {"a": 3.901, "b": 11.525, "c": 3.983}, "sites": [["Nb", "2a", 0, 0, 0], ["V", "4i", 0, 0.3243, 0], ["Ga", "2c", 0.5, 0, 0.5], ["Ga", "4j", 0, 0.1691, 0.5]], "relaxed_in": "r²SCAN", "starting_structure": "a calculated one from the Alexandria database"}, "ground_state": {"method": "r²SCAN", "program": "our DFT code", "energy_above_hull_meV_per_atom": 56, "magnetic_order": "antiferromagnetic"}, "notes_on_the_results": {"notes": ["The remaining notes are on the crystal's structure and ground state.", "Only some starts reach its moments, and DFT often gives such a metal moments that the real one lacks, so this one's may not be real."]}, "run_times": {"this_property": ["Our DFT code, r²SCAN single point with Bader charges (12 atoms, 640 k-points, spin-polarised): 21 s on 16 vCPUs (AMD EPYC)."]}}